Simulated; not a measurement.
{"formula": "KTmGeCl6", "space_group": "P312", "property": "effective masses", "method": {"name": "r²SCAN+rVV10 without spin–orbit coupling or phonons, as the bare bands' conductivity masses, averaged over each edge's carriers at 300 K", "program": "Our DFT code and BoltzTraP2 26.3.1"}, "notes": ["A carrier's mass is the harmonic mean over directions.", "The distance to the next band is the least at one k-point, among the states within 0.1 eV of the edge.", "Real 4f levels, which are left out, can lie within the gap, and then take the place of a band edge.", "Coordinates of k are in the reciprocal axes of the conventional cell.", "The remaining notes are on the crystal's structure and ground state.", "Tm is calculated as trivalent, with its 4f electrons held in the core, so their moment and levels are left out. Its PAW file is pslibrary's, regenerated with an added f projector that was set by agreement with VASP.", "Tm's empty 4f level may really lie below the conduction band, and narrow the gap.", "The gap in r²SCAN+rVV10 is usually too narrow, unless a real 4f level lies inside it."], "caution": "Some of these results are doubtful; see the notes after them.", "structure": {"cell": {"a": 6.844, "c": 6.51}, "sites": [["K", "1a", 0, 0, 0], ["Tm", "1d", "1/3", "2/3", 0.5], ["Ge", "1f", "2/3", "1/3", 0.5], ["Cl", "6l", 0.0072, 0.3725, 0.2723]], "relaxed_in": "r²SCAN+rVV10", "starting_structure": "a calculated one from the Alexandria database"}, "values": {"electron_mass_mₑ": 1.4, "electron_masses_by_direction_mₑ": {"in the ab plane": 1.5, "along c": 1.3}, "electron_density_of_states_mass_mₑ": 2.1, "effective_density_of_conduction_states_at_300_K_per_cm3": 7.4e+19, "conduction_bottom_at": "near k = (0.67, −0.33, 0.22)", "distance_to_the_next_conduction_band_eV": 0.24, "hole_mass_mₑ": 8.6, "hole_masses_by_direction_mₑ": {"in the ab plane": 9.6, "along c": 7.2}, "hole_density_of_states_mass_mₑ": 10, "effective_density_of_valence_states_at_300_K_per_cm3": 8.3e+20, "valence_top_at": "near k = (0.67, −0.33, 0.22)", "distance_to_the_next_valence_band_eV": 1.22}, "ground_state": {"method": "r²SCAN+rVV10", "program": "our DFT code", "energy_above_hull_meV_per_atom": 32, "magnetic_order_without_4f_moments": "none"}, "notes_on_the_results": {"on_the_method": {"known_error": "We have no test on bands as narrow as its holes', whose masses depend strongly on the functional, and whose real carriers often hop as small polarons."}}, "run_times": {"this_property": ["Our DFT code, r²SCAN+rVV10 single point with band energies, 3 runs (9 atoms, 4×4×4 k-mesh): from 11 s (bands at 5 k-points) to 20 s (bands at 37 k-points) on 4 vCPUs (Intel Xeon), summing to 46 s.", "Our DFT code, r²SCAN+rVV10 single point with band energies, 3 runs (9 atoms, 4×4×4 k-mesh): from 16 s (bands at 148 k-points) to 19 s (bands at 320 k-points) on 16 vCPUs (Intel Xeon), summing to 53 s.", "BoltzTraP2, band interpolation and Boltzmann transport (9 atoms, 4 bands, 166 irreducible k-points): 5 s on 4 vCPUs (Intel Xeon).", "Together these used 18 vCPU-minutes."]}}